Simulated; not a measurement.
{"fragment": "SiH3F", "formula": "SiH3F", "face": "tetragonal MoSi₂(112)", "about": "Part of a network of reactions for the thermal atomic layer deposition of MoSi2 on itself. The slab was cut from the crystal at rev-vdW-DF2's lattice (a = 3.215, c = 7.867 Å), and is 8.3 Å thick, with its lowest 57% of atoms held and Si outermost. In rev-vdW-DF2 it had the lowest surface energy of 19 endings of 9 low-index faces that aren't polar, each in its smallest cell, at chemical potentials midway between those of the film's equilibria with its two neighbouring solids. In rev-vdW-DF2's tests of this slab with Cl, CO and an adatom, a finer k-mesh than the energies' moved an energy of adsorption by up to 0.02 eV (1.8%), a wider cell (where the site was the same) by 0.03 eV (2.3%), and more held layers by 0.09 eV (7.4%), where the percentages are of those energies' mean size. Its outer atoms shift off their symmetric places, in patterns that lie within 0.02 eV a cell of one another. The film is taken to be this form of the crystal, though it may grow in another, or be amorphous.", "method": "Plane-wave PAW DFT. rev-vdW-DF2 made the structures and vibrations, from starts that learned potentials proposed, and r²SCAN+rVV10, optB88-vdW and RPBE are single points on those structures. optB88-vdW is close kin to rev-vdW-DF2, so their agreement shows little, and RPBE has no dispersion, so it binds large fragments too weakly. A star marks what is adsorbed. Each fragment is alone in its cell on a clean face, where a film that grows is crowded and rough. Energies are electronic, with no zero-point energy unless they say so. The slab is Mo24Si60, with its lowest 48 atoms held, in a cell of 1.24 nm² by 25 Å, with a dipole correction. Its k-mesh is 2×2 shifted for structures and 3×3 for energies, which are extrapolated from a Gaussian smearing of 0.2 eV. Each energy had a search for lower electronic states. rev-vdW-DF2's also tested for a magnet, and the other methods have spin only where it found one. Free molecules and solids were relaxed in rev-vdW-DF2 too, in cells and meshes of their own, and each method has one cutoff for them and the slab. Atoms count as bonded within 1.22 times the sum of their covalent radii plus 0.1 Å, and hollows of different stacking aren't told apart. Wavenumbers are with the slab held still, so by the reduced mass the stretch of a bond to one of its atoms is too low, by up to about half where that atom is much the lighter.", "search": "The learned potential PET-MAD relaxed 40 starts, which were made by bringing the free molecule down onto the face, so a form that lies behind a barrier isn't among them. It then tried 16 changes to the lowest. Another learned potential relaxed 96 more starts. DFT relaxed 5 of the proposed structures.", "known_errors": ["Against 9 binding energies of H, O and small molecules on Ru, Rh and Ir, derived from measurements, the mean absolute error was 0.33 eV (29% of the mean size) in rev-vdW-DF2, 0.49 (43%) in r²SCAN+rVV10, 0.33 (29%) in optB88-vdW and 0.29 (25%) in RPBE. In rev-vdW-DF2, all of them were too strong. RPBE's error is mostly that of NH₃ and two alkanes, which it binds too weakly or not at all. In rev-vdW-DF2, 7 differences between them of over 0.2 eV (0.61 on average) were 25% off, and 100% had the right sign. So rev-vdW-DF2 missed our pass mark (0.2 eV and 25%, with differences under 50% off and 85% right in sign). Trends between faces are barely tested. No measured case had a halogen, a precursor or a large ligand, or was on Mo or a compound.", "A random 75 early fragments were searched again, about three times as hard and from another seed. In rev-vdW-DF2 that found a state over 0.1 eV lower (3% of a mean formation energy) in 6 of them, by at most 0.8 eV. The larger ones among them had had about 50 to 65 starts on PET-MAD, where later ones have 112."], "adsorption_energy_eV": {"reaction": "SiH3F(g) → SiH3F*", "rev-vdW-DF2": -0.29, "r²SCAN+rVV10": -0.3, "optB88-vdW": -0.33, "RPBE": 0.09, "range": "0.42 eV, 166% of their mean size (0.04 eV without RPBE)", "signs": "differ, but only by RPBE's"}, "formation_energy_eV": {"reaction": "HF(g) + SiH4(g) → SiH3F* + H2(g)", "rev-vdW-DF2": -1.39, "r²SCAN+rVV10": -1.46, "optB88-vdW": -1.49, "RPBE": -0.89, "range": "0.60 eV, 46% of their mean size (0.10 eV without RPBE)", "signs": "agree"}, "desorption": {"about": "Whole, by detailed balance with an ideal gas, assuming that every collision sticks with no barrier, on 15 sites a nm². It may react sooner. The adsorbate's atoms vibrate harmonically on a rigid slab, with imaginary modes and those under 50 cm⁻¹ raised to that, which understates the entropy of what is loosely bound.", "°C": [200, 300, 400], "rev-vdW-DF2_zero_point_change_on_adsorbing_eV": 0.02, "free_energy_of_adsorption_at_10_Pa_eV": {"rev-vdW-DF2": [0.77, 0.97, 1.17], "r²SCAN+rVV10": [0.75, 0.96, 1.16], "optB88-vdW": [0.73, 0.93, 1.13]}, "log10_rate_constant_per_s": {"rev-vdW-DF2": [12.2, 12.6, 12.8], "r²SCAN+rVV10": [12.0, 12.4, 12.7], "optB88-vdW": [11.8, 12.2, 12.5], "range": [0.4, 0.4, 0.3]}, "unbound_at_this_structure_or_too_weakly_bound_for_a_rate_in": ["RPBE"]}, "in_rev-vdW-DF2": {"bonded": "no bond to the slab", "bonds_to_the_slab_Å": "none, and the nearest contact is 2.83 Å", "own_bonds_Å": {"F1–Si2": 1.61, "Si2–H3": 1.49, "Si2–H4": 1.49, "Si2–H5": 1.5}, "bader_charge_e": -0.05, "bader_charges_e": {"F1": -0.86, "Si2": 2.81, "H3": -0.67, "H4": -0.67, "H5": -0.66}, "work_function_eV": {"clean": 4.58, "with_it": 4.9}, "largest_move_of_a_slab_atom_Å": 0.06, "wavenumbers_cm-1": "22 28 55 93 97 112 710 715 828 892 906 911 2132 2161 2179", "poses_and_their_eV_above_it_on_the_structures_mesh": [["no bond to the slab", 0.0], ["no bond to the slab", 0.03]], "structure_Å": "F1 0.00 0.00 4.47; Si2 0.31 -0.42 2.94; H3 -0.47 0.49 2.05; H4 1.78 -0.30 2.71; H5 -0.13 -1.84 2.76"}, "run_times": ["a search for a fragment's poses with the learned potential PET-MAD (89 atoms): 288 s on 16 vCPUs (AMD EPYC).", "relaxations with a learned potential, and not DFT (89 atoms): 14 s on one shared H100.", "rev-vdW-DF2 relaxation of a slab, 6 runs (84 to 89 atoms): 23 to 199 s each on 16 vCPUs (AMD EPYC).", "rev-vdW-DF2 single point on a slab, with a search for lower electronic states, 3 runs (84 to 89 atoms): 16 to 278 s each on 16 vCPUs (AMD EPYC).", "r²SCAN+rVV10 single point on a slab, with a search for lower electronic states, 2 runs (84 to 89 atoms): 92 to 130 s each on 16 vCPUs (AMD EPYC).", "optB88-vdW single point on a slab, with a search for lower electronic states, 2 runs (84 to 89 atoms): 29 to 39 s each on 16 vCPUs (AMD EPYC).", "RPBE single point on a slab, with a search for lower electronic states, 2 runs (84 to 89 atoms): 37 to 41 s each on 16 vCPUs (AMD EPYC).", "rev-vdW-DF2 force constants of an adsorbate by finite differences in the DFT code (89 atoms): 384 s on 16 vCPUs (AMD EPYC)."]}